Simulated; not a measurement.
{"formula": "Hf3Pd4P3", "space_group": "Pnma", "property": "electric field gradients and quadrupole couplings", "method": {"name": "r²SCAN", "program": "dft", "known_error": "In our tests on 74 crystals, 83 quadrupole couplings of various elements lay typically 10% from the measured ones, and within 25% four times in five, though small ones can be far off."}, "notes": ["The gradients are for atoms at rest. Vzz is the tensor's principal value of largest size. A coupling is the size of eQVzz/h, for the isotope's tabulated quadrupole moment Q (Stone, IAEA, INDC(NDS)-0833, 2021). A site's number counts its element's sites in the structure's order.", "Spin–orbit coupling is left out, which can move the gradients at and beside Hf. In our tests it moved some heavy elements' by next to nothing, and Bi's in Bi₂Se₃ by over half."], "caution": "Some of these results are doubtful; see the notes after them.", "structure": {"cell": {"a": 16.397, "b": 3.785, "c": 10.002}, "sites": [["Hf", "4c", 0.0479, 0.25, 0.1179], ["Hf", "4c", 0.2395, 0.25, 0.9779], ["Hf", "4c", 0.4389, 0.25, 0.0878], ["Pd", "4c", 0.0805, 0.25, 0.8181], ["Pd", "4c", 0.1285, 0.25, 0.3821], ["Pd", "4c", 0.2939, 0.25, 0.2682], ["Pd", "4c", 0.3244, 0.25, 0.6896], ["P", "4c", 0.1769, 0.25, 0.6094], ["P", "4c", 0.3861, 0.25, 0.4663], ["P", "4c", 0.4567, 0.25, 0.8205]], "relaxed_in": "r²SCAN", "starting_structure": "a measured one from the Crystallography Open Database"}, "values": {"sites": {"Hf1": {"Vzz_1e21_V_per_m2": -1.84, "asymmetry": 0.98, "isotope": "177Hf", "quadrupole_coupling_size_MHz": 150, "highest_NQR_line_MHz": 28.8}, "Hf2": {"Vzz_1e21_V_per_m2": 4.92, "asymmetry": 0.42, "Vzz_axis": "at 70° to its shortest bond (to P)", "isotope": "177Hf", "quadrupole_coupling_size_MHz": 401, "highest_NQR_line_MHz": 84.2}, "Hf3": {"Vzz_1e21_V_per_m2": -3.67, "asymmetry": 0.42, "Vzz_axis": "towards a neighbouring Pd", "isotope": "177Hf", "quadrupole_coupling_size_MHz": 299, "highest_NQR_line_MHz": 62.9}, "Pd1": {"Vzz_1e21_V_per_m2": null}, "Pd2": {"Vzz_1e21_V_per_m2": null}, "Pd3": {"Vzz_1e21_V_per_m2": null}, "Pd4": {"Vzz_1e21_V_per_m2": null}, "P1": {"Vzz_1e21_V_per_m2": 5.44, "asymmetry": 0.05}, "P2": {"Vzz_1e21_V_per_m2": 3.26, "asymmetry": 0.07}, "P3": {"Vzz_1e21_V_per_m2": 3.67, "asymmetry": 0.09}}}, "ground_state": {"method": "r²SCAN", "program": "dft", "energy_above_hull_meV_per_atom": 26, "magnetic_order": "none"}, "notes_on_the_results": {"notes": ["In 10²¹ V/m², Vzz comes out as +1.95 (asymmetry 0.33) at Pd1, −4.34 (asymmetry 0.30) at Pd2, −4.73 (asymmetry 0.25) at Pd3 and −3.57 (asymmetry 0.96) at Pd4. That isn't given as a value, since it's what is left of large parts that cancel, on which our codes have disagreed.", "At P1, P2 and P3, a coarser mesh of k-points may change the gradient by up to a quarter, or by 0.04 × 10²¹ V/m² where it is small.", "Where the asymmetry is near 1, Vzz's sign and axis say little."]}, "run_times": {"this_property": ["r²SCAN single point with electric field gradients, 2 runs (40 atoms): 45 s (84 k-points) and 69 s (160 k-points) on 16 vCPUs (AMD EPYC)."]}}